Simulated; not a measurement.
{"formula": "SrTa2O6", "space_group": "P4/mmm", "property": "Raman spectrum", "method": {"name": "harmonic modes at Γ, from force constants, Born charges and Raman tensors by perturbation theory in r²SCAN, with Placzek's formula for a powder's areas at 532 nm and 300 K, off resonance", "program": "The DFT code, with our own scripts for the modes, their symmetries and their areas", "known_error": "In our tests on 40 insulators, half of 110 measured Raman lines were met within 1.4%, and nine in ten within 7%; the line of largest area was the one that is measured strongest in 8 of 10 crystals (whose spectra we took from memory), and no efficiency was set against a measured one."}, "notes": ["Strongest means of largest area. Widths aren't calculated, and a narrow line may stand taller.", "Only a few kinds of bond are examined in naming a mode's motion, so it may also stretch others.", "The values leave out spin–orbit coupling.", "The remaining notes are on the crystal's structure and ground state.", "The gap in r²SCAN is typically 20 to 30% too narrow, by our tests."], "structure": {"cell": {"a": 3.932, "c": 7.969}, "sites": [["Sr", "1a", 0, 0, 0], ["Ta", "2h", 0.5, 0.5, 0.2605], ["O", "1c", 0.5, 0.5, 0], ["O", "1d", 0.5, 0.5, 0.5], ["O", "4i", 0, 0.5, 0.2334]], "relaxed_in": "r²SCAN", "starting_structure": "a calculated one from the Open Quantum Materials Database"}, "values": {"lines_allowed_by_symmetry": 6, "strongest_line_cm-1": 64, "strongest_line_percent_of_area": 66, "strongest_line_efficiency_1e-9_per_cm_per_sr": 650, "total_efficiency_1e-9_per_cm_per_sr": 980, "lines": [{"frequency_cm-1": 64, "symmetry": "Eg", "area_percent_of_strongest": 100, "kinetic_energy_and_motion": "Ta 99%"}, {"frequency_cm-1": 192, "symmetry": "Eg", "area_percent_of_strongest": 11, "kinetic_energy_and_motion": "O 99%"}, {"frequency_cm-1": 222, "symmetry": "A1g", "area_percent_of_strongest": 7, "kinetic_energy_and_motion": "Ta 78%, O 22%"}, {"frequency_cm-1": 292, "symmetry": "B1g", "area_percent_of_strongest": 11, "kinetic_energy_and_motion": "O 100%"}, {"frequency_cm-1": 447, "symmetry": "A1g", "area_percent_of_strongest": 1, "kinetic_energy_and_motion": "O 78%, Ta 22%"}, {"frequency_cm-1": 557, "symmetry": "Eg", "area_percent_of_strongest": 21, "kinetic_energy_and_motion": "O 100%; stretches Ta–O"}], "optical_modes_by_where_symmetry_allows_them": {"Raman": "2A1g + B1g + 3Eg", "infrared": "4A2u + 5Eu", "neither Raman nor infrared": "B2u"}, "mean_electronic_permittivity": 4.71}, "ground_state": {"method": "r²SCAN", "program": "dft", "energy_above_hull_meV_per_atom": 27, "magnetic_order": "none"}, "notes_on_the_results": {"notes": ["For the three strongest lines, the sites with at least 15% of the kinetic energy are: Ta (99%) in the Eg line at 64 cm⁻¹; O3 (100%) in the Eg line at 557 cm⁻¹; O3 (99%) in the Eg line at 192 cm⁻¹. An element's sites are numbered in the structure's order.", "A separate calculation of its harmonic spectrum, by frozen waves, found no imaginary mode at its own wavevectors.", "The remaining notes are on the crystal's structure and ground state.", "The crystal lies 27 meV per atom above another structure of this formula, a measured one (COD 1534928) in space group Pnma."]}, "run_times": {"this_property": ["r²SCAN DFPT Γ-point phonons, permittivity and Born charges with their ground state (9 atoms, 64 k-points, further k-points of its own for the field's response): 27 s on 4 vCPUs (AMD EPYC).", "r²SCAN DFPT Γ-point phonons with their ground state (9 atoms, 294 k-points): 25 s on 16 vCPUs (Intel Xeon).", "r²SCAN DFPT Raman tensors and χ⁽²⁾ with their ground state (9 atoms, 32 k-points, 256-point k-mesh for the density and further k-points of its own for the field's response): 44 s on 16 vCPUs (Intel Xeon).", "Together these used 20 vCPU-minutes."]}}